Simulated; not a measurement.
{"property": "core-level binding energies and their shifts (XPS)", "surface": "bare Si(100), with buckled dimers (p(2×2))", "species": "ZrCp(NMe2)3 ((cyclopentadienyl)tris(dimethylamido)zirconium), adsorbed whole. 2 of its N are each bonded to 1 Si of the surface; its Zr is bonded to 1 Si of the surface.", "structure_from": "r²SCAN+rVV10 in our DFT code relaxed it, after a search with a learned potential. It's the lowest structure found in which the adsorbate stays whole, and its reactions, which may lead lower, weren't searched for. In that functional it lies at -3.61 eV from the clean slab and the free adsorbate.", "series": ["Core levels after adsorption of compounds of Zr on bare Si(100), with buckled dimers (p(2×2)), changing the ligands", "Core levels after adsorption of ZrCp(NMe2)3 on the bare (100) faces of group IV, changing the crystal", "Core levels after adsorption of ZrCp(NMe2)3 on Si(100), changing how the surface is ended"], "slab": "The slab was cut from the bulk crystal, with 7 atomic layers and an H-capped back. The lowest 2 layers and their H are held. Here its cell has 56 Si, 39 H, Zr, 11 C and 3 N in all, on 1.18 nm², which makes 0.85 of the added species per nm². The p(2×2) buckling stands in for the real face's closely related c(4×2).", "definition": "A binding energy is the energy that takes one electron out of that atom's core shell, with the other electrons relaxed and the nuclei held, as in the main line of an X-ray photoelectron spectrum (XPS). It counts from the clean face's vacuum level, with the substrate's own lines held where they are on the clean face, as spectra are aligned in practice. A measured spectrum counts from the sample's Fermi level, and so lies several eV lower, so it's the distances between the lines here, the substrate's included, that compare with one. A shift is this line less the other, so that a positive one is a higher binding energy. Its initial-state part is the change in the depth of the shell's Kohn–Sham level without a hole, and its final-state part is the rest, which is negative where the hole is better screened. Satellites, multiplets and vibrations are left out.", "method": "Plane-wave PAW DFT in VASP 6.6.1, in r²SCAN, HSE06 and PBEsol, all on that one structure, with a cutoff of 450 eV, real-space projectors, Gaussian smearing of 0.05 eV, a shifted 2×2 mesh, and the Coulomb kernel cut off across the vacuum. The PAW files are Si_GW, H, Zr_sv, C and N_GW. Each energy is the difference of two self-consistent total energies, with and without the hole (ΔSCF). The hole is spherical and has no spin, and the rest of the core is frozen. The runs have no spin. The electron leaves the slab. Our own classical correction turns the thin slab, with a hole in every cell, into a thick solid with one hole. It treats the hole as a charge in a layered dielectric (after Komsa and Pasquarello, Phys. Rev. Lett. 110, 095505, 2013), whose permittivity is the slab's own answer to a field in r²SCAN. With a hole the bands' fillings are held, with few or no empty bands, so VASP's warnings of too few bands and of their order are expected. The energy is minimised until a step gains under 3 meV, or for at most 16 steps (twice, if those still gain over 30), in PBEsol from the ground state's orbitals, and then in each other functional from the last one's. That aims at the state which grows out of the ground state, though where the hole pulls an empty level down, electrons can drift into it. HSE06 took one point of that mesh, plus r²SCAN's change from there to the whole mesh. Charges are Bader's, from critic2, and count the hole's own. They're only a rough guide to a shift, since a hole makes its atom's basin swell, and the border between two atoms of one element moves easily. So a species' gain of Bader electrons overstates what the hole draws from the slab, most of all where its atom is bonded to the surface. A bond here is a distance within about 0.4 Å of the sum of two covalent radii.", "scale": "The calculation gives only differences, so each functional is made to match one measured line of each element, which no shift depends on: Zr 3d5/2 at 178.8 eV from the Fermi level in zirconium (as given by the X-Ray Data Booklet), with HSE06 made to match r²SCAN on ZrCl4 gas instead; N 1s at 405.52 eV in NH3 gas (as given by Jana and Herbert, 2023); C 1s at 290.84 eV in CH4 gas (as given by Wang and Chong, 2025); Si 2p3/2 at 107.1 eV in SiH4 gas (our estimate from the 107.3 eV that Ozaki et al., 2016 give for Si 2p, which we take for the doublet's centre). ", "known_errors": "Our lab check was on bare and ended faces of Si, Ge, diamond and SiC, small organic molecules on Si and Ge, and bare III–V faces. r²SCAN missed 31 measured shifts between two lines of one element in one sample by 0.12 eV on average, or 25% of their mean size (HSE06 by 0.12 eV and PBEsol by 0.14 eV), and by 0.6 at most, and had the right sign in 24 of the 25 of 0.2 eV or more. It missed 6 distances between lines of unlike elements by 0.17 eV on average, or 0.06% (HSE06 by 0.16 eV and PBEsol by 0.24 eV), and by 0.3 at most. In a change of those from one species or surface to another it missed by 0.23 eV, or 25% of the changes' mean size. That met our own marks. It had no case like this one, with such a species on this sort of substrate, so these values' errors may be larger. A transition metal's own line in a compound is less sure: r²SCAN missed 6 measured shifts of Ti, Cr, Fe and Co between gases by 0.45 eV on average, or 18% (HSE06 by 0.30 eV). The scale of Zr is set in a metallic crystal, and carries over to other materials less well. On such scales r²SCAN's binding energies of gases were off from measurements by -0.1 to +0.1 eV for Sn, -1.2 to -0.3 eV for Ti, -1.1 to -0.3 eV for Cr, +0.3 to +0.4 eV for Fe and +0.2 to +0.9 eV for Co (at most 0.3%), and no other element was tested. A distance between such a line and another element's has that error too, and shifts between like compounds should be surer. On the molecules by which we chose the PAW files, r²SCAN's shifts differed on average from those of all-electron PySCF, whose whole core relaxes, by 0.05 eV for Zr (2%; 4 molecules; 0.05 eV in the final-state part alone), 0.04 eV for N (1%; 8 molecules; 0.02 eV in the final-state part alone), 0.05 eV for C (1%; 10 molecules; 0.03 eV in the final-state part alone) and 0.18 eV for Si (7%; 6 molecules; 0.11 eV in the final-state part alone). In tests on a few insulators and semiconductors, a line moved by 0.03 eV on average and 0.16 at most with the holes twice as far apart, at the same coverage (21 holes, in PBEsol); by 0.03 eV on average and 0.10 at most with a thicker slab (9 holes, in PBEsol); by 0.01 eV on average and 0.08 at most with a finer k-mesh (15 holes, in PBEsol); by 0.03 eV on average and 0.13 at most with a cutoff of 600 eV and exact projectors (9 holes, in r²SCAN). No shift of a surface species from a free molecule was checked against measurements, and such a one also has the error of the face's vacuum level. The lines are for this coverage, and include the field of the species in the other cells. In three PBEsol tests outside metals, a quarter of the coverage moved a line by 0.14 to 0.37 eV, or 14 to 27% of the species' change to the vacuum level. A line also depends on its structure: bonds 0.02 Å shorter moved one molecule's Hf 4f by 0.22 eV.", "doubts_on_the_structure": ["It counts as whole, but has 1 Zr–N bond stretched by over 18%, and so has gone part of the way to a reaction."], "substrate": {"about": "Its own lines are of a hole on one atom near the clean slab's middle, which is only 4 Å under its outermost atoms, moved by their initial-state shifts to the mean of that element's atoms there.", "binding_energy_eV": {"Si 2p3/2": {"r²SCAN": 104.24, "HSE06": 104.29, "PBEsol": 104.34}}, "standard_deviation_of_those_atoms'_levels_in_r²SCAN_eV": {"Si": 0.17}, "electronic_permittivity_in_the_slab's_middle_in_r²SCAN": 12.9, "change_of_the_vacuum_level_from_the_clean_face's_in_r²SCAN_eV": -1.72}, "lines": [{"line": "Zr 3d5/2", "atom": "Zr1", "which_is": "Zr in ZrCp(NMe2)3, bonded to 3 N and 5 C, and to Si of the surface", "atoms_like_it_with_itself": 1, "bond_lengths_ang": {"N": [2.1, 2.44, 2.47], "C": [2.56, 2.56, 2.57, 2.59, 2.6], "surface Si": [3.1]}, "height_over_the_clean_face's_outermost_heavy_atom_ang": 2.2, "doubt": "Its energy was slow to settle, probably as electrons drifted into a level that the hole pulls down. So every functional's value may include some or all of that transfer, and a measured line may be split, or lie higher. ", "binding_energy_eV": {"r²SCAN": 186.32, "HSE06": 186.25, "PBEsol": 185.95}, "shifts": [{"from": "free ZrCp(NMe2)3's Zr bonded to 3 N and 5 C", "eV": {"r²SCAN": 0.86, "HSE06": 0.86, "PBEsol": 0.76}, "initial-state_part_in_r²SCAN_eV": 3.04, "final-state_part_in_r²SCAN_eV": -2.18}], "in_r²SCAN": {"bader_charge_without_and_with_the_hole_e": [2.15, 1.83], "species'_gain_of_bader_electrons_with_the_hole": 0.63, "correction_for_the_hole's_images_already_included_eV": 2.87}}, {"line": "N 1s", "atom": "N2", "which_is": "N in ZrCp(NMe2)3, bonded to 2 C and Zr, and to Si of the surface", "atoms_like_it_with_itself": 2, "bond_lengths_ang": {"C": [1.48, 1.48], "Zr": [2.47], "surface Si": [1.87]}, "height_over_the_clean_face's_outermost_heavy_atom_ang": 1.4, "binding_energy_eV": {"r²SCAN": 404.34, "HSE06": 404.4, "PBEsol": 404.39}, "shifts": [{"from": "free ZrCp(NMe2)3's N bonded to 2 C and Zr (the mean of 3 such atoms, at 402.79 eV in r²SCAN, which lie from 402.59 to 402.92)", "eV": {"r²SCAN": 1.55, "HSE06": 1.59, "PBEsol": 1.4}, "initial-state_part_in_r²SCAN_eV": 3.18, "final-state_part_in_r²SCAN_eV": -1.63}], "in_r²SCAN": {"bader_charge_without_and_with_the_hole_e": [-1.47, -1.32], "species'_gain_of_bader_electrons_with_the_hole": 0.22, "range_of_the_like_atoms'_initial-state_shifts_from_this_one_eV": [0.0, 0.09], "correction_for_the_hole's_images_already_included_eV": 2.79}}, {"line": "C 1s", "atom": "C3", "which_is": "C in ZrCp(NMe2)3, bonded to 3 H and N", "atoms_like_it_with_itself": 6, "bond_lengths_ang": {"H": [1.09, 1.1, 1.1], "N": [1.46]}, "height_over_the_clean_face's_outermost_heavy_atom_ang": 4.3, "binding_energy_eV": {"r²SCAN": 291.27, "HSE06": 291.26, "PBEsol": 291.17}, "shifts": [{"from": "free ZrCp(NMe2)3's C bonded to 3 H and N", "eV": {"r²SCAN": 0.46, "HSE06": 0.45, "PBEsol": 0.37}, "initial-state_part_in_r²SCAN_eV": 1.78, "final-state_part_in_r²SCAN_eV": -1.32}], "in_r²SCAN": {"bader_charge_without_and_with_the_hole_e": [-0.76], "species'_gain_of_bader_electrons_with_the_hole": 0.28, "range_of_the_like_atoms'_initial-state_shifts_from_this_one_eV": [-0.27, 0.26], "correction_for_the_hole's_images_already_included_eV": 3.28}}, {"line": "N 1s", "atom": "N4", "which_is": "N in ZrCp(NMe2)3, bonded to 2 C and Zr", "atoms_like_it_with_itself": 1, "bond_lengths_ang": {"C": [1.46, 1.46], "Zr": [2.1]}, "height_over_the_clean_face's_outermost_heavy_atom_ang": 3.2, "binding_energy_eV": {"r²SCAN": 403.21, "HSE06": 403.19, "PBEsol": 403.32}, "shifts": [{"from": "free ZrCp(NMe2)3's N bonded to 2 C and Zr (the mean of 3 such atoms, at 402.79 eV in r²SCAN, which lie from 402.59 to 402.92)", "eV": {"HSE06": 0.38, "PBEsol": 0.33}, "initial-state_part_in_r²SCAN_eV": 2.06, "final-state_part_in_r²SCAN_eV": -1.65}], "in_r²SCAN": {"bader_charge_without_and_with_the_hole_e": [-1.25, -1.19], "species'_gain_of_bader_electrons_with_the_hole": 0.32, "correction_for_the_hole's_images_already_included_eV": 3.04}}, {"line": "C 1s", "atom": "C5", "which_is": "C in ZrCp(NMe2)3, bonded to H, 2 C and Zr", "atoms_like_it_with_itself": 5, "bond_lengths_ang": {"H": [1.08], "C": [1.41, 1.42], "Zr": [2.57]}, "height_over_the_clean_face's_outermost_heavy_atom_ang": 4.3, "doubt": "Its energy was slow to settle, probably as electrons drifted into a level that the hole pulls down. So every functional's value may include some or all of that transfer, and a measured line may be split, or lie higher. ", "binding_energy_eV": {"r²SCAN": 290.31, "HSE06": 290.4, "PBEsol": 290.28}, "shifts": [{"from": "free ZrCp(NMe2)3's C bonded to H, 2 C and Zr", "eV": {"r²SCAN": 0.47, "HSE06": 0.45, "PBEsol": 0.38}, "initial-state_part_in_r²SCAN_eV": 1.92, "final-state_part_in_r²SCAN_eV": -1.45}], "in_r²SCAN": {"bader_charge_without_and_with_the_hole_e": [-0.14, -1.3], "species'_gain_of_bader_electrons_with_the_hole": 0.34, "range_of_the_like_atoms'_initial-state_shifts_from_this_one_eV": [-0.05, 0.08], "correction_for_the_hole's_images_already_included_eV": 3.15}}, {"line": "Si 2p3/2", "atom": "Si6", "which_is": "surface Si bonded to 3 Si, and to N of the species", "atoms_like_it_with_itself": 2, "bond_lengths_ang": {"Si": [2.34, 2.35, 2.37], "species N": [1.87]}, "height_over_the_clean_face's_outermost_heavy_atom_ang": -0.4, "binding_energy_eV": {"r²SCAN": 104.71, "HSE06": 104.77, "PBEsol": 104.75}, "shifts": [{"from": "the substrate's own line", "eV": {"r²SCAN": 0.47, "HSE06": 0.48}, "initial-state_part_in_r²SCAN_eV": 0.32, "final-state_part_in_r²SCAN_eV": 0.15}], "in_r²SCAN": {"bader_charge_without_and_with_the_hole_e": [0.37, -0.54], "correction_for_the_hole's_images_already_included_eV": 2.62}}, {"line": "Si 2p3/2", "atom": "Si7", "which_is": "surface Si bonded to 3 Si, and to Zr of the species", "atoms_like_it_with_itself": 1, "bond_lengths_ang": {"Si": [2.34, 2.35, 2.38], "species Zr": [3.1]}, "height_over_the_clean_face's_outermost_heavy_atom_ang": -0.2, "binding_energy_eV": {"r²SCAN": 103.67, "HSE06": 103.75, "PBEsol": 103.86}, "shifts": [{"from": "the substrate's own line", "eV": {"r²SCAN": -0.58, "HSE06": -0.54, "PBEsol": -0.48}, "initial-state_part_in_r²SCAN_eV": -0.5, "final-state_part_in_r²SCAN_eV": -0.08}], "in_r²SCAN": {"bader_charge_without_and_with_the_hole_e": [-0.08, -1.33], "correction_for_the_hole's_images_already_included_eV": 2.62}}], "agreement_of_the_functionals": {"shifts_whose_sign_they_agree_on": 7, "shifts_whose_sign_they_disagree_on": 0, "their_mean_span": "0.10 eV, or 15% of the shifts' mean size"}, "clean_face's_top_atoms'_binding_energies_in_r²SCAN_eV": ["Si bonded to 3 Si, 0.0 Å deep: 103.74", "Si bonded to 4 Si, 1.5 Å deep: 104.27", "Si bonded to 3 Si, 0.7 Å deep: 104.46"], "structure": {"about": "In Å, with z along the outward normal. The atoms with lines are numbered, and the rest of the species and the slab's nearest atoms follow.", "cell_ang": [[10.872, 0.0, 0.0], [0.0, 10.872, 0.0], [0.0, 0.0, 25.0]], "atoms": ["Zr1 0.00 0.00 0.00", "N2 -0.01 2.31 -0.87", "C3 -2.06 1.17 2.11", "N4 -1.84 0.28 0.97", "C5 1.18 1.02 2.04", "Si6 -0.38 -2.11 -2.66", "Si7 -1.92 -0.35 -2.41", "C 0.62 -0.20 2.47", "C 2.22 0.72 1.13", "C 2.30 -0.68 1.00", "C 1.30 -1.24 1.82", "H -0.20 -0.32 3.17", "H 0.91 2.01 2.38", "H 2.86 1.42 0.62", "H 2.99 -1.20 0.36", "H 1.11 -2.30 1.96", "C -3.15 -0.26 0.64", "H -3.63 -0.67 1.54", "H -3.82 0.52 0.23", "H -3.10 -1.05 -0.10", "H -2.37 0.61 3.00", "H -2.86 1.88 1.88", "H -1.17 1.75 2.36", "C 1.39 -3.07 -0.83", "N 0.14 -2.27 -0.88", "C -0.89 -3.01 -0.12", "H 1.68 -3.30 0.19", "H 1.24 -4.02 -1.36", "H 2.20 -2.53 -1.33", "H -0.93 -4.06 -0.44", "H -0.69 -2.98 0.95", "H -1.88 -2.59 -0.30", "C -1.38 2.87 -0.84", "C 0.84 3.31 -0.18", "H -1.68 3.07 0.19", "H -2.10 2.18 -1.29", "H -1.41 3.83 -1.38", "H 0.72 4.29 -0.66", "H 0.55 3.40 0.87", "H 1.90 3.04 -0.26", "Si 0.63 2.12 -2.62", "Si 1.42 -1.23 -3.86", "Si -1.13 1.28 -3.89", "Si -1.35 -4.03 -3.66", "Si -3.76 -1.28 -3.61", "Si -3.08 -4.98 -2.32", "Si 3.34 5.01 -2.30", "Si 2.24 0.38 -2.34", "Si 1.60 4.05 -3.64", "Si -2.56 -2.68 -5.16", "Si 0.15 0.01 -5.36", "Si -3.97 -6.66 -3.73", "Si 4.23 6.69 -3.73"]}, "run_times": ["the ground state of a slab in VASP, in PBEsol and then r²SCAN, with its answer to a field (110 atoms): 768 s on 16 vCPUs (AMD EPYC).", "the ground state of a slab in VASP, in PBEsol and then r²SCAN and then HSE06 (110 atoms): 1,254 s on 16 vCPUs (Intel Xeon).", "a core hole of a slab in VASP, in PBEsol and then r²SCAN, 7 runs (110 atoms): 291 to 485 s each on 16 vCPUs (AMD EPYC, Intel Xeon).", "a core hole of a slab in VASP, in PBEsol and then r²SCAN and then HSE06, 7 runs (110 atoms): 398 to 791 s each on 16 vCPUs (AMD EPYC, Intel Xeon)."]}